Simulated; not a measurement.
{"formula": "ZrCu", "space_group": "Pnma", "property": "optical response and colour of a metal", "method": {"name": "r²SCAN", "program": "dft", "known_error": "In our tests on 21 metals, its reflectance near 633 nm missed the measured one by 4 percentage points in the median, but by 19 to 28 in copper, TiN and AuAl₂, and in an earlier test by 38 in VN."}, "notes": ["The spectrum is that of independent particles, without local fields or spin–orbit coupling. The free electrons' damping isn't calculated, but taken as 0.1 eV. The transitions between bands are smeared by 0.1 eV, and their lifetimes, which would smooth peaks and dips, are left out.", "A reflectance is a flat surface's at normal incidence, and the colour is that of its mirror reflection in daylight. They and ε are means over polarisations. The film is free-standing and has that mean ε, and the sunlight is AM1.5G. The sphere is far smaller than the wavelength, and a value for a range is a mean over photon energy.", "r²SCAN puts the filled d bands of Cu too high, so any transitions from them begin too low, in a true metal by some tenths of an eV.", "The lowest plasmon is taken as the first energy at which ε₁ rises through zero with an ε₂ under 2, or under 5 if that zero is sharp. The strongest peak of energy loss can lie far higher. Over 8 eV ε₁ often grazes zero, so the plasmon can be many eV wide, and another zero could have counted. Its energy hasn't been tested against measurement."], "values": {"unscreened_plasma_energy_of_free_electrons_eV": 2.58, "least_unscreened_plasma_energy_over_polarisations_eV": 2.25, "polarisation_of_plasmon_and_onset": "along b", "lowest_plasmon_eV": 15.12, "interband_onset_eV": null, "reflectance_percent": {"450 nm": 45, "550 nm": 54, "633 nm": 56, "650 nm": 56}, "permittivity_at_633_nm": {"ε1": -3.0, "ε2": 19}, "interband_ε2": {"0.5 eV": 92, "0.75 eV": 47, "1 eV": 36, "1.25 eV": 29, "1.5 eV": 28, "2 eV": 19, "3 eV": 12, "5 eV": 6.8}, "plasmonic_quality_−ε1/ε2_at_633_nm": 0.16, "colour_CIELAB": {"L*": 78, "a*": -1, "b*": 8, "C*": 8}, "sunlight_absorbed_by_an_opaque_piece_percent": 42, "daylight_through_a_10_nm_film_percent": 26, "width_of_hyperbolic_range_eV": 0.0, "absorption_of_a_small_sphere_in_water_um2_per_um3": {"400 to 700 nm": 17, "700 to 1350 nm": 5.2}, "mean_interband_ε2_from_800_to_2500_nm": 41}, "structure": {"cell": {"a": 6.019, "b": 4.161, "c": 5.555}, "sites": [["Zr", "4c", 0.1614, 0.25, 0.1377], ["Cu", "4c", 0.0491, 0.25, 0.6265]], "relaxed_in": "r²SCAN", "starting_structure": "a calculated one from the Alexandria database"}, "ground_state": {"method": "r²SCAN", "program": "dft", "energy_above_hull_meV_per_atom": 15, "magnetic_order": "none"}, "notes_on_the_results": {"notes": ["The free electrons' plasma energy is 2.58 eV (2.3 along a, 2.8 along b and 2.7 along c). The plasmon is given for light polarised along b, where the crystal conducts best. That polarisation's ε₁ first rises through zero at 1.35 eV, but with an ε₂ of 24 that is too damped to count as a plasmon. The lowest zero that is sharp, or has little loss, is the plasmon at 15.12 eV.", "Up to 8 eV, the mean ε₂ of the transitions between bands has a local peak of 6.6 at 6.8 eV. For light polarised along b, the ε₂ of the transitions between bands is already over 1 at 0.3 eV, the lowest energy that is looked at, so no onset is given. A clear window, in which it stays under 1 just above the plasmon, is looked for only where the plasmon lies under 5 eV.", "At 633 nm, depending on the polarisation, it reflects 60% along a, 53% along b and 54% along c, a contrast of 8 points by the unrounded values.", "The absorption of a small sphere of it in water has no strong, clear peak between 0.5 and 5 eV, but rises to 74 μm² per μm³ by 5 eV. The sphere's plasmon needs ε₁ near −3.5 and a small ε₂.", "From 2.44 eV to 4.32 eV, ε₁ is negative for one polarisation and positive for another, and that is the widest of several such stretches. But to count as hyperbolic it has to be larger in size than ε₂ in both, and no such range is 0.05 eV wide. Within that stretch it comes nearest at 2.92 eV, where ε is −6.3 + 16i along a, 3.9 + 11i along b and 1.0 + 11i along c."]}, "run_times": {"this_property": ["r²SCAN single point with independent-particle optics (8 atoms, 432 k-points, 216-point k-mesh for the optics, 126 bands, k·p interpolation between the k-points): 97 s on 4 vCPUs (Intel Xeon)."]}}